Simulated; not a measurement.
{"formula": "Tl4Y3US8", "space_group": "R-3m", "property": "band gap", "method": {"name": "HSE06, without phonons or spin–orbit coupling", "program": "dft", "known_error": "We have no test on such magnets, and in our tests on four magnetic dioxides of actinides HSE06 missed the measured gap by 0.3 eV on average."}, "notes": ["Spin–orbit coupling, which is left out, may narrow this gap.", "In our tests on 202 insulators with thallium, it took 0.15 eV off the gap in the median, and up to 1.0.", "HSE06 with spin–orbit coupling isn't set up here for magnets.", "The remaining notes are on the crystal's structure and ground state.", "A partly filled 5f shell has several states in r²SCAN, and a calculation can end in one that is up to 0.1 eV per atom above the lowest, with another gap and another ranking of the magnetic orders.", "The ground state's moments on uranium are the spins alone, without the orbital moments that spin–orbit coupling brings. The real moments on uranium, and their order, may be quite different, or they may vanish.", "r²SCAN puts the filled 5f levels of uranium too high and the empty ones too low, so the real gap may be much wider than r²SCAN's.", "r²SCAN+rVV10 can choose the wrong magnetic order, or give one to a crystal that really has none."], "caution": "The crystal's structure or ground state is in some doubt; see the notes after the results.", "values": {"band_gap_eV": 1.06, "gap_type": null, "least_direct_gap_eV": null, "band_gap_with_spin_orbit_eV": null}, "structure": {"cell": {"a": 8.048, "c": 22.371}, "sites": [["Tl", "3a", 0, 0, 0], ["Tl", "9e", 0.5, 0, 0], ["Y", "9d", 0.5, 0, 0.5], ["U", "3b", 0, 0, 0.5], ["S", "6c", 0, 0, 0.233], ["S", "18h", 0.1691, 0.8309, 0.5671]], "relaxed_in": "r²SCAN+rVV10", "starting_structure": "a calculated one from the Alexandria database"}, "ground_state": {"method": "r²SCAN+rVV10", "program": "dft", "energy_above_hull_meV_per_atom": 19, "band_gap_eV": 0.43, "magnetic_order": "antiferromagnetic", "kind_of_order_is_decided_in_this_method": false}, "notes_on_the_results": {"notes": ["Whether the gap is direct is left open, since the calculated cell, of 32 atoms, is nearly 8 copies of a smaller one, whose bands it folds together.", "The remaining notes are on the crystal's structure and ground state.", "The magnetic order is undecided, since the lowest states are too close to rank with confidence.", "The gap depends on the order: in r²SCAN+rVV10 and on the same k-points, another state, with a net moment of 3.0 μB per formula unit, has a gap that is 0.13 eV narrower."]}, "run_times": {"this_property": ["HSE06 single point with band energies, 2 runs (32 atoms, 15 k-points, bands at 6 k-points, spin-polarised): 27 to 32 min each on 32 vCPUs (Intel Xeon).", "PBEsol+U single point, 2 runs (32 atoms, 4 k-points, spin-polarised): 50 s to 20 min each on 4 vCPUs (Intel Xeon).", "PBEsol+U search for the lowest filling of the orbitals (32 atoms, 4 k-points, spin-polarised, light settings): 15 min on 4 vCPUs (Intel Xeon).", "Together these used 34 vCPU-hours."]}}